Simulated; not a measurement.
{"formula": "SiS2", "space_group": "P2_1/c", "property": "point defect", "of": {"defect": "S on Si's site", "site": ["Si", "4e", 0.1966, 0.1294, 0.6645]}, "method": {"name": "r²SCAN supercell at one k-point, searched from several starting structures in PBEsol, corrected for its size, and set against HSE06's band edges", "program": "VASP 6.6.1, with our DFT code for the band edges and the permittivity, and pydefect 0.10.1 for the correction"}, "notes": ["The remaining notes are on the crystal's structure and ground state.", "The gap in r²SCAN is typically 20 to 30% too narrow, by our tests."], "caution": "Some of these results are doubtful; see the notes after them.", "values": {"host_band_gap_eV": 3.86, "stable_charges": [2, 1, 0, -1, -2], "transition_levels": [{"charges": "+2/+1", "above_valence_band_eV": 0.99, "below_conduction_band_eV": 2.87}, {"charges": "+1/0", "above_valence_band_eV": 1.16, "below_conduction_band_eV": 2.7}, {"charges": "0/-1", "above_valence_band_eV": 2.34, "below_conduction_band_eV": 1.52}, {"charges": "-1/-2", "above_valence_band_eV": 2.69, "below_conduction_band_eV": 1.17}], "formation_energy_with_fermi_level_at_valence_band_top_eV": {"+2": 0.13, "+1": 1.13, "0": 2.28, "-1": 4.62, "-2": 7.31}, "formation_energy_with_fermi_level_in_mid_gap_eV": 2.28, "growth_for_these_energies": {"favours_the_defect": "most", "chemical_potentials_from_elements_at_0_K_eV": {"S": 0.0, "Si": -2.23}, "in_equilibrium_with": ["elemental S"]}, "opposite_growth": {"chemical_potentials_from_elements_at_0_K_eV": {"S": -1.11, "Si": 0.0}, "in_equilibrium_with": ["elemental Si"], "adds_to_formation_energy_eV": 3.34}, "unpaired_electrons": {"+2": 0, "+1": 1, "0": 0, "-1": 1, "-2": 0}, "capture_of_a_carrier": {"charge_before": -1, "captures": "hole", "zero_phonon_line_eV": 2.34, "relaxation_energy_eV": 1.03, "mean_phonon_energy_meV": 18, "huang_rhys_factor": 56.9, "classical_barrier_to_nonradiative_capture_eV": 0.42, "emission_peak_if_radiative_eV": 1.31, "emission_width_at_300_K_eV": 0.55}}, "structure": {"cell": {"a": 7.39, "b": 7.52, "c": 15.081, "beta": 101.89}, "sites": [["Si", "4e", 0.0591, 0.1406, 0.3365], ["Si", "4e", 0.1966, 0.1294, 0.6645], ["Si", "4e", 0.3653, 0.1295, 0.0009], ["S", "4e", 0.0863, 0.611, 0.9036], ["S", "4e", 0.0894, 0.1276, 0.921], ["S", "4e", 0.2242, 0.6228, 0.2308], ["S", "4e", 0.2554, 0.1409, 0.2495], ["S", "4e", 0.4054, 0.1372, 0.5843], ["S", "4e", 0.4143, 0.6184, 0.5713]], "relaxed_in": "r²SCAN", "starting_structure": "a calculated one from the Materials Project"}, "ground_state": {"method": "r²SCAN", "program": "our DFT code", "energy_above_hull_meV_per_atom": 18, "magnetic_order": "none"}, "notes_on_the_results": {"notes": ["Charges from +2 to −2 were calculated, in a supercell of 72 atoms whose images lie 10.5 Å apart. There, at one mean-value k-point, away from Γ, VASP relaxed 21 defect structures with PBEsol, and then, with r²SCAN, the best at each charge that the defect held. A relaxation stops, often at its first step in the second functional, once it is predicted to gain under 4 meV more in the first or 8 meV in the second, and that gain is counted. One that runs out of steps may have up to 50 meV left. The size correction (after Kumagai and Oba) uses a static permittivity of 5.5 to 6.4 by axis. Of three sites it is on the one that is lowest at a charge of +2, by 0.92 and 1.07 eV in PBEsol. Its other charges were started only there, and on another site its levels may differ.", "Aligned by the mean electrostatic potential, HSE06's valence-band top lies 0.46 eV below r²SCAN's, and its conduction-band bottom 0.20 eV above r²SCAN's, whose gap is 3.20 eV with the supercell's settings. Unless it is said below, a deep level stays put while those edges move, so its depth changes by that edge's shift.", "At a charge of +2, it has 3 S at 2.06 to 2.09 Å, where Si had 4 S at 2.14 Å (of which 1 S is now 3.19 Å away), and lies 0.5 Å off the site, and one S atom has moved 1.2 Å away from the defect's site, and two S have formed a bond of 2.09 Å. At a charge of +1, with one unpaired electron and 84% of the atoms' spin on two S, it has 3 S at 2.06 to 2.11 Å, where Si had 4 S at 2.14 Å (of which 1 S is now 2.91 Å away), and lies 0.3 Å off the site, and one S atom has moved 0.9 Å away from the defect's site. At a charge of 0, it has 3 S at 2.06 to 2.26 Å, where Si had 4 S at 2.14 Å (of which 1 S is now 2.52 Å away), and lies 0.4 Å off the site. At a charge of −1, with one unpaired electron and 88% of the atoms' spin on two S, it has 2 S at 2.12 Å, where Si had 4 S at 2.14 Å (of which 2 S are now 2.74 to 2.78 Å away), and lies 0.6 Å off the site. At a charge of −2, it has 2 S at 2.04 to 2.15 Å, where Si had 4 S at 2.14 Å (of which 2 S are now 2.85 to 3.32 Å away), and lies 0.7 Å off the site.", "At a charge of −1 the defect can capture a hole from the valence-band top, which frees 2.34 eV. The atoms then move, by 7.0 amu^½ Å in mass-weighted distance, and give 1.03 eV to phonons, so the emission peaks at 1.31 eV. Of that relaxation, 0.08 eV is the correction for the cell's size, mostly for the ions' polarisation beyond it. The motion and its forces are only those within the cell. By the forces that set off that motion, the phonons' mean energy is 18 meV, and so the Huang–Rhys factor is 57. That makes the band 0.32 eV wide at half its height in the cold, and 0.55 eV at 300 K. The two states' parabolas cross 0.42 eV up, which is the classical barrier to capture without light. Any error in HSE06's gap passes into these energies. Stiff modes rule the phonons' mean energy, so the Huang–Rhys factor is a lower bound. The hole is taken from its band's edge, though by this method it first traps itself in this crystal, by 0.19 eV, which would lower the zero-phonon line by as much. In our tests in GaN, this method's emission peaks were 0.15 to 0.9 eV too low.", "With the Fermi level less than 0.21 eV below the conduction-band bottom its energy is below zero, so it would form until it had pushed the Fermi level back.", "The charge +1 is stable by only 0.08 eV, which is within this method's error, so it may not be stable at all. Only the nearest neighbours are listed, so longer bonds may be left out. HSE06 often makes so wide a gap too narrow, by a few tenths of an eV or, in the widest, by over 2 eV, so levels may lie further from one edge or both than is given, and one just inside the true gap may be missed. The edges' error also passes into the formation energies of charged states, and of those with a shallow or localised carrier.", "The remaining notes are on the crystal's structure and ground state.", "The crystal lies 18 meV per atom above another structure of this formula, one built by analogy with a form of GeS₂, in space group P2_1/c too, whose strongest bonds, judged by their lengths, form layers.", "Another structure of this formula, a measured one (COD 1010272) in space group Ibam, whose strongest bonds, judged by their lengths, form chains, lies 16 meV per atom below the crystal."], "on_the_method": {"known_error": "This sort of defect wasn't checked systematically, but donors' levels deeper than 0.1 eV were 0.4 eV from measured ones on average, and anion vacancies' 0.6 eV; formation energies were 0.5 eV off for Schottky and Frenkel pairs, nearly all in halides, and a like calculation of neutral oxygen vacancies was 0.8 eV off."}}, "run_times": {"this_property": ["Our DFT code, r²SCAN single point (36 atoms, 12 k-points): 10 s on 4 vCPUs (AMD EPYC).", "Our DFT code, HSE06 single point with band energies (36 atoms, 9 k-points, bands at 1 k-point): 1.7 min on 32 vCPUs (AMD EPYC).", "Our DFT code, r²SCAN single point with band energies (36 atoms, 24 k-points, bands at 4 k-points): 14 s on 16 vCPUs (AMD EPYC).", "Our DFT code, r²SCAN DFPT Γ-point phonons, permittivity and Born charges with their ground state (36 atoms, 12 k-points, further k-points of its own for the field's response): 2.0 min on 16 vCPUs (AMD EPYC).", "pydefect, finite-size charge corrections, 21 runs: 2 to 3 s each on 4 vCPUs (AMD EPYC), summing to 44 s.", "Its runs, timed or not, include those on the perfect crystal, and any on an element, but not those behind its hull of competing phases."]}}